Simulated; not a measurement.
{"formula": "SrLaAgTe3", "space_group": "Pnma", "property": "electric field gradients and quadrupole couplings", "method": {"name": "r²SCAN+rVV10", "program": "dft", "known_error": "In our tests on 74 crystals, 83 quadrupole couplings of various elements lay typically 10% from the measured ones, and within 25% four times in five, though small ones can be far off."}, "notes": ["The gradients are for atoms at rest. Vzz is the tensor's principal value of largest size. A coupling is the size of eQVzz/h, for the isotope's tabulated quadrupole moment Q (Stone, IAEA, INDC(NDS)-0833, 2021). A site's number counts its element's sites in the structure's order.", "Spin–orbit coupling is left out, which can move the gradients at and beside Te. In our tests it moved some heavy elements' by next to nothing, and Bi's in Bi₂Se₃ by over half.", "The remaining notes are on the crystal's structure and ground state.", "r²SCAN+rVV10 puts Cu's and Ag's filled d levels too high, so such a compound's gap is typically 0.6 to 1.1 eV too narrow, and can close.", "With spin–orbit coupling a gap in r²SCAN+rVV10 is usually too narrow, so it needn't be nearer the real one than the gap without."], "caution": "The crystal's structure or ground state is in some doubt; see the notes after the results.", "values": {"sites": {"Ag": {"Vzz_1e21_V_per_m2": 2.58, "asymmetry": 0.15}, "Sr": {"Vzz_1e21_V_per_m2": -2.02, "asymmetry": 0.3, "isotope": "87Sr", "quadrupole_coupling_size_MHz": 14.9, "highest_NQR_line_MHz": 2.46}, "La": {"Vzz_1e21_V_per_m2": -2.9, "asymmetry": 0.74, "Vzz_axis": "at 50° to its shortest bond (to Te)", "isotope": "139La", "quadrupole_coupling_size_MHz": 14.4, "highest_NQR_line_MHz": 2.91}, "Te1": {"Vzz_1e21_V_per_m2": 12.6, "asymmetry": 0.14}, "Te2": {"Vzz_1e21_V_per_m2": 14.0, "asymmetry": 0.75}, "Te3": {"Vzz_1e21_V_per_m2": 8.82, "asymmetry": 0.17}}}, "structure": {"cell": {"a": 12.636, "b": 4.638, "c": 12.969}, "sites": [["Ag", "4c", 0.2377, 0.25, 0.2163], ["Sr", "4c", 0.3064, 0.25, 0.5099], ["La", "4c", 0.4808, 0.25, 0.8119], ["Te", "4c", 0.0384, 0.25, 0.1333], ["Te", "4c", 0.2149, 0.25, 0.8211], ["Te", "4c", 0.3949, 0.25, 0.0599]], "relaxed_in": "r²SCAN+rVV10", "starting_structure": "a calculated one from the Open Quantum Materials Database"}, "ground_state": {"method": "r²SCAN+rVV10", "program": "dft", "energy_above_hull_meV_per_atom": 35, "magnetic_order": "none"}, "notes_on_the_results": {"notes": ["The remaining notes are on the crystal's structure and ground state.", "The ground state's band edges weren't searched for again with spin–orbit coupling, so its gap with that may be too wide."]}, "run_times": {"this_property": ["r²SCAN+rVV10 single point with electric field gradients (24 atoms, 48 k-points): 26 s on 16 vCPUs (Intel Xeon)."]}}